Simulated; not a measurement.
{"formula": "BaPt2Zn5", "space_group": "Immm", "property": "orbital make-up of the electronic states", "method": {"name": "r²SCAN, with Löwdin's projections of the states", "program": "our DFT code", "known_error": "In our tests on 61 crystals, our DFT code and VASP agreed within 0.05 eV on a centre and 1 point on a share nine times in ten, but another choice of orbitals often changes a share by 10 to 60% of itself, and typically moves a centre by 0.1 eV, or by 0.3 for an early metal's d and 0.7 for a metal's p."}, "notes": ["Our DFT code projects the states on free atoms' orbitals, made orthogonal by Löwdin's method, and our own script averages over energy, so counts and shares are approximate.", "A shell's centre is the mean energy of the middle 80% of its filled states, over all its element's atoms, and its marks are the means around their 10% and 90% points. Its count includes its share of the bonds, so a formally empty shell has one too.", "In our tests against measurement (in arXiv:1505.05245 and arXiv:2007.11150), r²SCAN put the d states of Zn and Cd 1.6 to 3.2 eV too high.", "Energies are from the Fermi level, and states are counted down to −12 eV, or −17 for Ba 5p and Zn 3d. A shell may have gaps between its marks, so its centre is a mean and needn't be a level. Weight in a distant band can pull a mark far out, and the centre too.", "Densities of states are of both spins, and are converged to about 5%, except beside narrow peaks and in dips. Those at the Fermi level are averaged over about 0.1 eV, so beside a steep edge they take in its tail.", "The empty d shell of Ba is projected on for the shares, and not for the counts.", "The d shell of Ba is wide enough to take in part of the neighbours' states, so its weight at the Fermi level can be too high.", "These states are calculated without spin–orbit coupling, which would split Ba 5p and Pt 5d."], "caution": "Some of these results are doubtful; see the notes after them.", "values": {"filled_shells": {"Ba 5p": {"electrons_per_atom": 6.0, "centre_eV": -13.89, "lower_mark_eV": -14.0, "upper_mark_eV": -13.7}, "Pt 5d": {"electrons_per_atom": 9.4, "centre_eV": -3.56, "lower_mark_eV": -5.7, "upper_mark_eV": -2.3}, "Zn 3d": {"electrons_per_atom": 10.0, "centre_eV": -7.4, "lower_mark_eV": -7.9, "upper_mark_eV": -6.9}}, "states_at_the_fermi_level_per_eV_per_atom": 0.45, "mean_states_per_eV_per_atom_in_ranges_from_the_fermi_level": {"−1.5 to 0 eV": 0.35, "−0.3 to 0 eV": 0.36, "0 to 0.3 eV": 0.52, "0 to 1.5 eV": 0.42}, "shares_at_the_fermi_level_percent": {"Ba 5d": 23, "Pt 5d": 9, "Zn 3d": 1, "the rest": 67}, "states_at_the_fermi_level_per_eV_per_atom_of_its_element": {"Ba 5d": 0.85, "Pt 5d": 0.16, "Zn 3d": 0.008}}, "structure": {"cell": {"a": 4.334, "b": 7.407, "c": 10.425}, "sites": [["Ba", "2a", 0, 0, 0], ["Pt", "4j", 0.5, 0, 0.2671], ["Zn", "2d", 0.5, 0, 0.5], ["Zn", "8l", 0, 0.178, 0.3123]], "relaxed_in": "r²SCAN", "starting_structure": "a calculated one from the Alexandria database"}, "ground_state": {"method": "r²SCAN", "program": "our DFT code", "energy_above_hull_meV_per_atom": 51, "magnetic_order": "none"}, "notes_on_the_results": {"notes": ["Within 1.5 eV of the Fermi level the density of states, per eV and atom and averaged over about 0.1 eV, is highest (0.56) at +0.20 eV. Within 1.5 eV of the Fermi level it is lowest (0.27) at −0.40 eV.", "The rest of the states lies in shells that aren't named, such as most elements' outer s, or in no orbital, as between the atoms. At the Fermi level it is so large that the named shells are a poor description. Most metals' empty p shells aren't projected on, so their neighbours' counts and shares take in part of that weight."]}, "run_times": {"this_property": ["Our DFT code, r²SCAN single point with density of states, 2 runs (8 atoms, 10×10×10 k-mesh, 18×18×18 k-mesh for the density of states): 42 to 53 s each on 16 vCPUs (AMD EPYC).", "Of these, the runs added for the analysis of the shells (methods run: r²SCAN) used 11 vCPU-minutes.", "Of these, the runs added for the analysis of the Fermi level (methods run: r²SCAN) used 14 vCPU-minutes.", "A calculation may also rest on runs that weren't added for it."]}}